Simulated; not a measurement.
{"material": "amorphous Hf₄₆La₃₉Ta₁₅ oxide", "nominal_atomic_percent": {"Hf": 15.97, "La": 13.54, "O": 65.28, "Ta": 5.21}, "how_its_cells_were_made": "The learned potential PET-MAD-S 1.6 cooled 6 melts of about 99 atoms (starting temperature 4000 to 4500 K) at 88 to 99 K/ps, with its pressure corrected to DFT's, to 45% of their starting temperature, and then to 300 K in a few ps. VASP, in r²SCAN+rVV10 without spin, then relaxed each glass's atoms and volume at 0 K. Springs kept the hot anions from pairing. So fast a quench leaves more disorder than a real glass has, and the composition may really crystallise or unmix.", "cell": "Number 3 of 6. One cell's values scatter about the glass's.", "atoms_in_the_cell": {"Hf": 15, "La": 14, "O": 66, "Ta": 6}, "structure": {"method": "A learned potential's quench, last relaxed in r²SCAN+rVV10 by our DFT code.", "cubic_cell_side_angstrom": 11.396, "positions_angstrom": {"Hf": [[0.38, 10.62, 10.67], [5.02, 10.56, 3.52], [1.87, 5.46, 6.56], [4.07, 1.52, 5.9], [10.54, 4.26, 8.16], [2.74, 5.65, 11.13], [1.72, 2.26, 8.94], [7.61, 3.75, 11.09], [1.03, 7.59, 9.03], [9.27, 10.74, 4.82], [2.46, 8.86, 5.44], [0.25, 2.15, 5.97], [6.77, 10.53, 6.75], [0.17, 10.49, 7.16], [11.09, 8.15, 3.69]], "La": [[4.55, 7.34, 7.8], [11.35, 3.9, 0.16], [7.72, 2.55, 6.32], [9.12, 1.26, 9.45], [3.68, 10.88, 8.78], [8.24, 9.2, 9.58], [9.16, 4.72, 3.36], [9.64, 7.46, 6.47], [1.94, 3.4, 3.32], [5.35, 5.14, 5.17], [4.96, 3.58, 8.88], [6.62, 6.76, 0.93], [6.02, 2.62, 2.46], [3.34, 6.63, 2.81]], "O": [[6.0, 2.73, 11.16], [9.09, 8.81, 4.2], [1.7, 8.02, 3.75], [10.62, 10.96, 8.96], [6.74, 9.3, 2.17], [2.27, 5.31, 4.66], [2.22, 2.03, 5.24], [0.12, 6.0, 7.82], [9.95, 11.24, 2.98], [6.3, 8.65, 10.92], [8.25, 7.24, 8.41], [10.25, 5.54, 1.27], [11.22, 2.83, 9.52], [5.01, 1.12, 4.2], [11.07, 8.65, 10.46], [8.76, 7.5, 11.21], [8.49, 2.17, 2.65], [10.61, 6.46, 4.49], [9.96, 2.55, 7.2], [6.36, 9.64, 4.77], [4.08, 9.28, 2.04], [11.38, 2.3, 1.93], [10.72, 0.37, 5.71], [7.33, 6.98, 5.46], [8.22, 6.87, 2.74], [0.5, 6.21, 10.57], [7.48, 0.51, 8.01], [1.85, 4.84, 1.42], [7.51, 11.05, 11.05], [2.38, 7.55, 0.74], [9.2, 2.52, 0.14], [11.16, 3.39, 4.51], [11.14, 8.64, 7.9], [8.96, 5.0, 7.07], [9.35, 4.78, 9.75], [0.07, 9.31, 5.35], [7.41, 4.49, 1.48], [10.27, 0.16, 0.17], [4.87, 11.32, 6.75], [5.33, 2.94, 6.44], [2.11, 9.33, 9.97], [8.74, 9.76, 6.69], [4.43, 5.82, 0.64], [4.08, 7.7, 5.53], [1.75, 0.66, 10.11], [3.34, 10.37, 4.51], [3.57, 1.82, 8.15], [7.74, 0.47, 5.24], [1.01, 0.97, 7.54], [5.64, 6.96, 3.29], [10.88, 8.31, 1.73], [4.33, 4.0, 3.35], [7.42, 3.33, 8.77], [6.75, 5.45, 10.24], [3.63, 5.07, 7.22], [4.35, 10.4, 11.03], [2.58, 3.84, 10.07], [2.15, 10.04, 7.14], [2.96, 6.8, 9.47], [1.5, 10.38, 1.02], [7.21, 3.95, 4.48], [6.12, 5.48, 7.61], [1.04, 3.65, 7.29], [2.07, 7.42, 7.1], [5.52, 0.26, 1.81], [6.02, 9.27, 8.13]], "Ta": [[6.14, 10.25, 0.6], [2.91, 9.34, 0.53], [7.75, 5.45, 8.56], [7.2, 7.95, 3.9], [9.85, 1.27, 1.76], [10.5, 7.2, 0.32]]}}, "density": {"method": "The volume that VASP's r²SCAN+rVV10 gave after the learned potential's quench.", "known_error": "It was 4% from the measured density (root mean square) in 45 oxide glasses and dense films.", "g_per_cm3": 7.59}, "thermal_conductivity": {"method": "Calculated by the harmonic theory of Allen and Feldman, in r²SCAN+rVV10 without spin, by our plane-wave PAW DFT code. That relaxed the cell's atoms again at its volume, to 0.003 eV/Å, and found its force constants by perturbation theory, at 500 eV and Γ. They were interpolated to 4×4×4 wavevectors, with the long-ranged forces of the Born charges. A mode's diffusivity sums its couplings to the others by the heat flux, and we gave that sum's delta function a Gaussian's standard deviation of 0.93 meV, which is four spacings of the lower half of the modes. The modes have Bose–Einstein statistics, and the structure is frozen at every temperature. Anharmonicity, the long free paths of sound waves, any electrons' heat and a film's interfaces are left out.", "known_error": "It usually reads low, and it failed its check on films. For about 55 bulk oxide glasses at room temperature, it gave a median 0.8 of the measured value, and 0.65 to 1.1 for eight in ten. About a quarter of those were measured as diffusivities, which we multiplied by our own heat capacities. For 19 oxide and nitride films the median was 0.8 too, but that range was 0.5 to 1.6, and it predicted the changes between one laboratory's films no better than assuming none. In–Zn and In–Ga–Zn oxides read 0.45 to 0.75, and no oxide of Hf or Zr could be checked. Other temperatures are nearly unchecked, and the cold values can be much lower still, as Si₃N₄'s was at 100 K.", "at_300_k_w_per_m_k": 0.723, "along_x_y_and_z_at_300_k_w_per_m_k": [0.697, 0.724, 0.747], "by_temperature_w_per_m_k": {"100 K": 0.397, "150 K": 0.525, "200 K": 0.615, "250 K": 0.678, "300 K": 0.723, "400 K": 0.777, "500 K": 0.807, "600 K": 0.825}}, "dielectric_response": {"method": "Perturbation theory in r²SCAN+rVV10 by our DFT code, on a shifted 2×2×2 mesh, with the ions' part from the harmonic modes at Γ. One soft mode can dominate that part in a cell.", "known_error": "These weren't themselves checked against measurements. In 356 oxide cells both constants were a median 2% above those of a method in VASP, whose static constant erred by about 25% against measured oxides. That one was 1.6 to 1.8 times too high for five of nine films with much La or Zr, and only 0.4 to 0.6 of the four highest measured constants, those of Nb₂O₅, SrTa₂O₆, LaLuO₃ and a bismuth borate.", "electronic_dielectric_constant": 4.13, "static_dielectric_constant": 21.8, "mean_born_charges_e": {"Hf": 4.81, "La": 4.23, "O": -2.49, "Ta": 5.44}}, "run_times": ["r²SCAN+rVV10 relaxation, perturbation theory with a field and Allen–Feldman sums in our DFT code (101 atoms): 822 s on 16 vCPUs (AMD EPYC)."]}